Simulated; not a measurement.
{"formula": "BaHgSn2Br8", "space_group": "P-1", "property": "Bader charges", "method": {"name": "r²SCAN+rVV10, with Bader's analysis of the density", "program": "our DFT code", "known_error": "In our tests on over 100 crystals, our DFT code's and VASP's mean charges of an element differed by 0.01 e in the median, and by about 0.3 e at most, in perchlorates, where our DFT code's match a calculation with all the electrons."}, "notes": ["Sites are numbered by element in the order of the structure's list, and are given only where an element's atoms differ by 0.05 e or more.", "A Bader charge is not an oxidation state: in a salt it's usually smaller, and in an alloy it also counts how the atoms share the space.", "Our own script averages the atoms' charges, and gives any maximum of the density on a bond between two like atoms of a non-metal or metalloid to those atoms.", "The values leave out spin–orbit coupling.", "The remaining notes are on the crystal's structure and ground state.", "The gap of a halide in r²SCAN+rVV10 is typically 25 to 35% too narrow, by our tests."], "structure": {"cell": {"a": 6.872, "b": 6.814, "c": 9.207, "alpha": 90.45, "beta": 92.25, "gamma": 90.26}, "sites": [["Ba", "1a", 0, 0, 0], ["Hg", "1b", 0, 0, 0.5], ["Sn", "2i", 0.4856, 0.4898, 0.2629], ["Br", "2i", 0.2028, 0.147, 0.7078], ["Br", "2i", 0.2507, 0.6355, 0.5259], ["Br", "2i", 0.2475, 0.6108, 0.9542], ["Br", "2i", 0.302, 0.1266, 0.2625]], "relaxed_in": "r²SCAN+rVV10", "starting_structure": "a calculated one from the Alexandria database"}, "values": {"mean_charges_e": {"Ba": 1.59, "Hg": 0.76, "Sn": 1.2, "Br": -0.59}, "charges_of_unlike_sites_e": {"Br1": -0.47, "Br2": -0.57, "Br3": -0.69, "Br4": -0.64}, "mean_basin_volumes_Å3": {"Ba": 29.1, "Hg": 23.2, "Sn": 25.7, "Br": 39.6}}, "ground_state": {"method": "r²SCAN+rVV10", "program": "our DFT code", "energy_above_hull_meV_per_atom": 79, "magnetic_order": "none"}, "notes_on_the_results": {"notes": ["The basins leave out 2% of the cell, where the density is under 0.001 electrons per bohr³."]}, "run_times": {"this_property": ["Our DFT code, r²SCAN+rVV10 single point with Bader charges (12 atoms, 96 k-points): 18 s on 16 vCPUs (Intel Xeon)."]}}